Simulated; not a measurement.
{"formula": "Na3PdBr6", "space_group": "R-3", "property": "magnetic ground state among collinear orders", "method": {"name": "r²SCAN+rVV10", "program": "dft", "known_error": "On oxides and halides that come out as metals without a U in our tests, it told rightly whether a magnet has a net moment or is an antiferromagnet in 25 of 44, and gave moments to 32 of 38 that have no magnetic order. Its competing phases and elements may have used any of our builds. Put on one zero, their energies agreed within 0.13 meV per atom in nine of ten, but about one magnetic run in fifty ended in another state."}, "notes": ["The moments are spins alone, and a site's is that within a sphere whose radius is about 0.4 of its atom's shortest bond.", "A label such as Pd1 counts that element's sites, in the structure's order.", "The polarisation is averaged over about 0.1 eV.", "Without a U, r²SCAN+rVV10 can turn an insulating oxide or halide with moments into a metal.", "r²SCAN+rVV10 can give a metal moments that are too large, or that the real one lacks, and can choose the wrong order."], "caution": "Some of these results are doubtful; see the notes after them.", "structure": {"cell": {"a": 11.57, "c": 14.348}, "sites": [["Na", "18f", 0.059, 0.4694, 0.3737], ["Pd", "3a", 0, 0, 0], ["Pd", "3b", 0, 0, 0.5], ["Br", "18f", -0.0051, 0.1825, 0.8972], ["Br", "18f", 0.059, 0.1991, 0.3955]], "relaxed_in": "r²SCAN+rVV10", "starting_structure": "a calculated one from the Alexandria database"}, "values": {"magnetic_order": "ferromagnetic", "kind_of_order_is_decided_in_this_method": true, "net_moment_μB_per_formula_unit": 1.0, "magnetisation_T": 0.042, "site_moments_μB": {"Pd1": 0.76, "Pd2": 0.38, "Br1": 0.07, "Br2": 0.03}, "spin_polarisation_at_fermi_level_percent": 98, "whole_band_gap_of_the_insulating_spin_eV": 1.35, "list_of_orders": [{"order": "parallel spins", "energy_meV_per_magnetic_atom": 0}, {"order": "spins opposed in all of the Pd1–Pd2 pairs at 7.09 Å", "energy_meV_per_magnetic_atom": 2.6}, {"order": "spins opposed in half of the Pd1–Pd2 pairs at 7.09 Å", "energy_meV_per_magnetic_atom": 5.3}, {"order": "another order (0.8 μB on only half of the Pd)", "energy_meV_per_magnetic_atom": 7.6}]}, "ground_state": {"method": "r²SCAN+rVV10", "program": "dft", "energy_above_hull_meV_per_atom": 67}, "notes_on_the_results": {"notes": ["By their coarse meshes of k-points, the list's energies can be several meV off.", "This is the lowest state found from eight collinear starts. The list's distances and energies, per Pd, are from rougher runs with fewer k-points, on the structure relaxed from parallel spins. With the full k-points, and relaxed only where that promised a gain, the best other state lies 4.4 meV per Pd higher. The list leaves out the state without moments, which lies at +128.", "The Pd ions lie on a symmetry axis and, by a rough count from the net moment, may have their d level partly filled. Uniform strains that split it led to no clearly lower state, but no run started from a Jahn–Teller distortion that alternates from ion to ion. So r²SCAN+rVV10 could have missed a gap that needs such a distortion, or an order of the orbitals or charges.", "It is a half-metal, with its gap in the minority spin."]}}